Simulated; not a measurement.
{"formula": "C3H8ON2", "space_group": "Fdd2", "property": "electric field gradients and quadrupole couplings", "method": {"name": "r²SCAN+rVV10", "program": "dft", "known_error": "In our tests on 74 crystals, 83 quadrupole couplings of various elements lay typically 10% from the measured ones, and within 25% four times in five, though small ones can be far off."}, "notes": ["The gradients are for atoms at rest. Vzz is the tensor's principal value of largest size. A coupling is the size of eQVzz/h, for the isotope's tabulated quadrupole moment Q (Stone, IAEA, INDC(NDS)-0833, 2021). A site's number counts its element's sites in the structure's order.", "Our tests had no ²H, and no ¹⁴N in a molecule. Where water or a CH₃, NH₃ or NH₄ group turns, a measured coupling is an average, and can be far smaller.", "The remaining notes are on the crystal's structure and ground state.", "In a crystal of molecules, the gap in r²SCAN+rVV10 was typically 35 to 45% narrower than by G₀W₀ in our tests."], "caution": "Some of these results are doubtful; see the notes after them.", "values": {"sites": {"C1": {"Vzz_1e21_V_per_m2": 2.56, "asymmetry": 0.12}, "C2": {"Vzz_1e21_V_per_m2": 2.89, "asymmetry": 0.09}, "H1": {"Vzz_1e21_V_per_m2": 2.79, "asymmetry": 0.08, "isotope": "2H", "quadrupole_coupling_size_MHz": 0.192, "highest_NQR_line_MHz": 0.148}, "H2": {"Vzz_1e21_V_per_m2": 2.76, "asymmetry": 0.07, "isotope": "2H", "quadrupole_coupling_size_MHz": 0.191, "highest_NQR_line_MHz": 0.146}, "H3": {"Vzz_1e21_V_per_m2": 3.18, "asymmetry": 0.23, "isotope": "2H", "quadrupole_coupling_size_MHz": 0.22, "highest_NQR_line_MHz": 0.177}, "H4": {"Vzz_1e21_V_per_m2": 2.7, "asymmetry": 0.07, "isotope": "2H", "quadrupole_coupling_size_MHz": 0.187, "highest_NQR_line_MHz": 0.143}, "O": {"Vzz_1e21_V_per_m2": -12.2, "asymmetry": 0.87, "isotope": "17O", "quadrupole_coupling_size_MHz": 7.57, "highest_NQR_line_MHz": 2.05}, "N": {"Vzz_1e21_V_per_m2": -9.32, "asymmetry": 0.3, "Vzz_axis": "at 84° to the line to its nearest atom, an H", "isotope": "14N", "quadrupole_coupling_size_MHz": 4.61, "highest_NQR_line_MHz": 3.8}}}, "structure": {"cell": {"a": 11.107, "b": 18.712, "c": 4.535}, "sites": [["C", "8a", 0, 0, 0], ["C", "16b", 0.0701, 0.1755, 0.2701], ["H", "16b", -0.0005, 0.1639, 0.4302], ["H", "16b", 0.0288, 0.2025, 0.0825], ["H", "16b", 0.0807, 0.4698, 0.8811], ["H", "16b", 0.1083, 0.1248, 0.1943], ["O", "8a", 0, 0, 0.7248], ["N", "16b", 0.0911, 0.4709, 0.6584]], "relaxed_in": "r²SCAN+rVV10", "starting_structure": "a measured one from the Crystallography Open Database"}, "ground_state": {"method": "r²SCAN+rVV10", "program": "dft", "energy_above_hull_meV_per_atom": 96, "magnetic_order": "none"}, "notes_on_the_results": {"notes": ["By Löwdin's projections, N's p orbital along the axis of Vzz holds 1.67 electrons, and the two across it 1.23 each on average. These counts move charge from anions to cations, so they compare only between sites with like neighbours, and to about 0.03 electron. In our tests such counts followed large changes of a gradient, but not always those of about 10%.", "Where the asymmetry is near 1, Vzz's sign and axis say little.", "The remaining notes are on the crystal's structure and ground state.", "Its volume ends 8% smaller than in the measured structure from which it began. The calculation leaves out thermal and zero-point expansion.", "Another structure of this formula, one from the Materials Project in space group P2_1/c, made of separate C₃H₈ON₂ molecules whose atoms are bonded differently, lies 8 meV per atom below the crystal."]}, "run_times": {"this_property": ["r²SCAN+rVV10 single point with electric field gradients (28 atoms, 160 k-points): 16 s on 16 vCPUs (AMD EPYC).", "r²SCAN+rVV10 single point (28 atoms, 160 k-points): 13 s on 16 vCPUs (AMD EPYC).", "Together these used 7.7 vCPU-minutes."]}}